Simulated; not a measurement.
{"formula": "NaScPaSe4", "space_group": "Imma", "property": "altermagnetism and spin splitting", "method": {"name": "r²SCAN+rVV10", "program": "dft", "known_error": "Its classing of a given order agreed with a second analysis for all 137 antiferromagnets in our tests, so it is as sure as the calculated order and structure."}, "notes": ["The values leave out spin–orbit coupling.", "The remaining notes are on the crystal's structure and ground state.", "Few compounds of Pa have been made, so a missing competing phase is likelier than usual.", "A partly filled 5f shell has several states in r²SCAN, and a calculation can end in one that is up to 0.1 eV per atom above the lowest, with another gap and another ranking of the magnetic orders.", "The moments on protactinium are the spins alone, without the orbital moment, which opposes the spin and is usually as large or larger. The real moments on protactinium, and their order, may be quite different, or they may vanish.", "r²SCAN puts the filled 5f levels of protactinium too high and the empty ones too low, so the real gap may be much wider than r²SCAN's.", "The ground state's band edges weren't searched for again with spin–orbit coupling, so its gap with that may be too wide. The ground state's two gaps alone don't show whether spin–orbit coupling has inverted the bands.", "With spin–orbit coupling a gap in r²SCAN+rVV10 is usually too narrow, unless the bands are inverted, so it needn't be nearer the real one than the gap without.", "r²SCAN+rVV10 can choose the wrong magnetic order, or give one to a crystal that really has none."], "structure": {"cell": {"a": 7.999, "b": 8.688, "c": 11.458}, "sites": [["Na", "4e", 0, 0.25, 0.6483], ["Sc", "4c", 0.25, 0.25, 0.25], ["Pa", "4a", 0, 0, 0], ["Se", "8h", 0, 0.0383, 0.2471], ["Se", "8i", 0.2355, 0.25, 0.0111]], "relaxed_in": "r²SCAN+rVV10", "starting_structure": "a calculated one from the Alexandria database"}, "values": {"is_altermagnet": false, "largest_spin_moment_within_a_sphere_μB": 0.98, "best_other_order_less_best_altermagnet_meV_per_magnetic_atom": -2.7}, "ground_state": {"method": "r²SCAN+rVV10", "program": "dft", "energy_above_hull_meV_per_atom": 74, "magnetic_order": "antiferromagnetic"}, "notes_on_the_results": {"notes": ["In the calculated order, spins are opposed in all of the Pa–Pa pairs at 4.34 Å. The real crystal's pattern can be another.", "It isn't an altermagnet, since a translation takes one spin's atoms to the other's, which makes the two spins' bands the same at every k-point. Of the orders that were searched, the best altermagnet lies 2.7 meV per Pa higher. That compares the best order of each sort on the structure and k-points of the search's rougher runs, and so leaves out what each gains by relaxing."]}}